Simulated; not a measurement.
{"formula": "Rb4MnS4", "space_group": "P4_2/nmc", "property": "Bader charges", "method": {"name": "r²SCAN+rVV10, with Bader's analysis of the density", "program": "our DFT code", "known_error": "In our tests on over 100 crystals, our DFT code's and VASP's mean charges of an element differed by 0.01 e in the median, and by about 0.3 e at most, in perchlorates, where our DFT code's match a calculation with all the electrons."}, "notes": ["Sites are numbered by element in the order of the structure's list, and are given only where an element's atoms differ by 0.05 e or more.", "A range is over the atoms of one site, which the magnetic order or its distortion makes unlike.", "A Bader charge is not an oxidation state: in a salt it's usually smaller, and in an alloy it also counts how the atoms share the space.", "Our own script averages the atoms' charges, and gives any maximum of the density on a bond between two like atoms of a non-metal or metalloid to those atoms.", "Electrons between the atoms, as in an electride, count as an atom's unless the density has a maximum there.", "The remaining notes are on the crystal's structure and ground state.", "r²SCAN+rVV10 can give a metal moments that are too large, or that the real one lacks, and can choose the wrong order."], "caution": "The crystal's structure or ground state is in some doubt; see the notes after the results.", "values": {"mean_charges_e": {"Rb": 0.8, "Mn": 1.22, "S": -1.11}, "charges_of_unlike_sites_e": {"S": {"from": -1.14, "to": -1.07}}, "mean_basin_volumes_Å3": {"Rb": 29.5, "Mn": 10.7, "S": 38.1}}, "structure": {"origin_choice": 2, "cell": {"a": 9.121, "c": 6.796}, "sites": [["Rb", "8g", 0.25, 0.027, 0.598], ["Mn", "2a", 0.75, 0.25, 0.75], ["S", "8g", 0.25, 0.544, 0.0818]], "relaxed_in": "r²SCAN+rVV10", "starting_structure": "a calculated one from the Alexandria database"}, "ground_state": {"method": "r²SCAN+rVV10", "program": "our DFT code", "energy_above_hull_meV_per_atom": 54, "magnetic_order": "ferromagnetic", "kind_of_order_is_decided_in_this_method": false}, "notes_on_the_results": {"notes": ["The remaining notes are on the crystal's structure and ground state.", "The magnetic order is undecided, since the lowest states are too close to rank with confidence.", "A distortion to a lower symmetry strains the crystal by up to 2.2% and shifts atoms by up to 0.08 Å, which is averaged out in the structure that is given.", "The ground state's bands, in r²SCAN+rVV10, touch or overlap only slightly, and that functional can close a real gap."]}, "run_times": {"this_property": ["Our DFT code, r²SCAN+rVV10 single point with Bader charges (18 atoms, 160 k-points, spin-polarised): 2.4 min on 16 vCPUs (Intel Xeon)."]}}